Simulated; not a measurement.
{"formula": "Ca6Ag5Ga", "space_group": "Cmmm", "property": "Bader charges", "method": {"name": "r²SCAN, with Bader's analysis of the density", "program": "our DFT code", "known_error": "In our tests on over 100 crystals, our DFT code's and VASP's mean charges of an element differed by 0.01 e in the median, and by about 0.3 e at most, in perchlorates, where our DFT code's match a calculation with all the electrons."}, "notes": ["A Bader charge is not an oxidation state: in a salt it's usually smaller, and in an alloy it also counts how the atoms share the space.", "Our own script averages the atoms' charges, and gives any maximum of the density on a bond between two like atoms of a non-metal or metalloid to those atoms.", "Electrons between the atoms, as in an electride, count as an atom's unless the density has a maximum there."], "structure": {"cell": {"a": 5.205, "b": 15.593, "c": 7.376}, "sites": [["Ca", "4k", 0, 0, 0.254], ["Ca", "8n", 0, 0.3348, 0.254], ["Ag", "2b", 0.5, 0, 0], ["Ag", "4i", 0, 0.1679, 0], ["Ag", "4j", 0, 0.1656, 0.5], ["Ga", "2c", 0.5, 0, 0.5]], "relaxed_in": "r²SCAN", "starting_structure": "a calculated one from the Alexandria database"}, "values": {"mean_charges_e": {"Ca": 1.33, "Ag": -1.29, "Ga": -1.54}, "mean_basin_volumes_Å3": {"Ca": 15.1, "Ag": 34.7, "Ga": 35.6}}, "ground_state": {"method": "r²SCAN", "program": "our DFT code", "energy_above_hull_meV_per_atom": 33, "magnetic_order": "none"}, "run_times": {"this_property": ["Our DFT code, r²SCAN single point with Bader charges (12 atoms, 320 k-points): 16 s on 16 vCPUs (AMD EPYC)."]}}